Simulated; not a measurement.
{"formula": "Ca2LaNbO6", "space_group": "R3", "property": "dielectric response", "method": {"name": "r²SCAN perturbation theory, at 0 K", "program": "dft", "known_error": "In our tests against measurements, in r²SCAN, electronic permittivities under 5, in transition metals' compounds, were typically 10% off (4 crystals), and static ones from 20 to 40 were 16% off (20, mostly measured at room temperature)."}, "notes": ["The indices and the reflectance, at normal incidence, hold well below the gap and above the vibrations, and the polarisability is by Clausius and Mossotti's relation. A single permittivity is a mean over directions, and the single index and the reflectance follow from the mean electronic permittivity. The principal indices are listed lowest first, and the birefringence is their spread.", "Tensors have x along a and y in the plane of a and b, and a Born tensor is that of the atom at its site's listed position, with a row for each direction of the field. An element's sites are numbered in the structure's order.", "The listed frequencies are harmonic, at Γ and transverse, with each degenerate set given once. Stability away from Γ wasn't calculated.", "The static permittivity is for a cell that keeps its shape, so it leaves out any part from a piezoelectric strain.", "The remaining notes are on the crystal's structure and ground state.", "The crystal lies 60 meV per atom above another structure of this formula, one built by analogy with a form of Ca₂NdNbO₆, in space group Pc.", "In a wide-gap oxide of Ti, V, Nb, Ta, Mo or W, the gap in r²SCAN is typically 0 to 15% below the measured edge of absorption, by our tests."], "structure": {"cell": {"a": 5.771, "c": 14.967}, "sites": [["Ca", "3a", 0, 0, 0], ["Ca", "3a", 0, 0, 0.4956], ["La", "3a", 0, 0, 0.2241], ["Nb", "3a", 0, 0, 0.71], ["O", "9b", 0.0163, 0.3926, 0.4383], ["O", "9b", 0.066, 0.6712, 0.2839]], "relaxed_in": "r²SCAN", "starting_structure": "a calculated one from the Alexandria database"}, "values": {"static_permittivity": 21.1, "electronic_permittivity": 4.15, "ionic_permittivity": 17.0, "refractive_index": 2.04, "principal_refractive_indices": [2.003, 2.053, 2.053], "birefringence": 0.05, "reflectance_below_the_gap": 0.117, "electronic_polarisability_Å3_per_formula_unit": 17.6, "static_permittivity_tensor": [[21.0, 0, 0], [0, 21.0, 0], [0, 0, 21.4]], "electronic_permittivity_tensor": [[4.22, 0, 0], [0, 4.22, 0], [0, 0, 4.01]], "born_charges_e": [{"site": "Ca1", "mean": 2.35, "tensor": [[2.6, -0.13, 0], [0.13, 2.6, 0], [0, 0, 1.85]]}, {"site": "Ca2", "mean": 2.46, "tensor": [[2.38, 0.23, 0], [-0.23, 2.38, 0], [0, 0, 2.63]]}, {"site": "La", "mean": 4.51, "tensor": [[4.72, -0.51, 0], [0.51, 4.72, 0], [0, 0, 4.09]]}, {"site": "Nb", "mean": 6.32, "tensor": [[6.46, 0.53, 0], [-0.53, 6.46, 0], [0, 0, 6.04]]}, {"site": "O1", "mean": -2.55, "tensor": [[-2.63, -0.95, 0.76], [-0.88, -2.67, 0.91], [0.87, 1.04, -2.37]]}, {"site": "O2", "mean": -2.66, "tensor": [[-3.27, 0.47, -1.06], [0.48, -2.21, 0.54], [-0.92, 0.55, -2.51]]}], "infrared_active_frequencies_cm-1": [132, 158, 201, 218, 231, 231, 261, 282, 292, 332, 339, 345, 402, 456, 471, 500, 518, 723], "permittivity_that_each_adds": [1.86, 3.32, 0.4, 0.38, 0.07, 1.9, 1.19, 0.01, 1.85, 3.14, 0.81, 0.18, 0.55, 0.56, 0.12, 0.09, 0.54, 0.0], "other_optical_frequencies_cm-1": [], "highest_polar_longitudinal_frequency_cm-1": 728}, "measured": ["Measured on Ca2LaNbO6 (P21/c): static permittivity 20.6 (ceramic, at 9.4 GHz).", "Measured on Ca(La0.5Nb0.5)O3 (alloy, perovskite, P21/c): static permittivity 23 (ceramic, microwave frequency)."], "ground_state": {"method": "r²SCAN", "program": "dft", "energy_above_hull_meV_per_atom": 60, "magnetic_order": "none"}, "notes_on_the_results": {"notes": ["Of the 17.0 that the ions add to the mean permittivity, 3.32 comes from the vibration at 158 cm⁻¹ (kinetic energy 55% La, 26% O and 14% Nb), 3.14 from that at 332 cm⁻¹ (78% O and 19% Ca) and 1.90 from that at 231 cm⁻¹ (69% Ca and 30% O). The lowest vibration that adds 0.1 or more is at 132 cm⁻¹ (54% La, 23% O, 13% Nb and 10% Ca), and adds 1.86. The polar vibrations' mean frequency, weighted by what each adds and taken over inverse squares, is 211 cm⁻¹.", "The lowest optical vibration's kinetic energy is 54% La, 23% O, 13% Nb and 10% Ca, and the highest one's 100% O."]}, "run_times": {"this_property": ["r²SCAN DFPT Γ-point phonons, permittivity and Born charges with their ground state (10 atoms, 4×4×4 k-mesh, further k-points of its own for the field's response): 19 s on 16 vCPUs (AMD EPYC)."]}}